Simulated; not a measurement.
{"formula": "Ni21Sb2P6", "space_group": "Fm-3m", "property": "orbital make-up of the electronic states", "method": {"name": "r²SCAN, with Löwdin's projections of the states", "program": "our DFT code", "known_error": "In our tests on 61 crystals, our DFT code and VASP agreed within 0.05 eV on a centre and 1 point on a share nine times in ten, but another choice of orbitals often changes a share by 10 to 60% of itself, and typically moves a centre by 0.1 eV, or by 0.3 for an early metal's d and 0.7 for a metal's p."}, "notes": ["Our DFT code projects the states on free atoms' orbitals, made orthogonal by Löwdin's method, and our own script averages over energy, so counts and shares are approximate.", "A shell's centre is the mean energy of the middle 80% of its filled states, over all its element's atoms, and its marks are the means around their 10% and 90% points. Its count includes its share of the bonds, so a formally empty shell has one too.", "Energies are from the Fermi level, and states are counted down to −12 eV, or −17 for Sb 5s, Sb 5p and P 3p. A shell may have gaps between its marks, so its centre is a mean and needn't be a level. Weight in a distant band can pull a mark far out, and the centre too.", "Densities of states are of both spins, and are converged to about 5%, except beside narrow peaks and in dips. Those at the Fermi level are averaged over about 0.1 eV, so beside a steep edge they take in its tail.", "The rest of the states lies in shells that aren't named, such as most elements' outer s, or in no orbital, as between the atoms. Most metals' empty p shells aren't projected on, so their neighbours' counts and shares take in part of that weight.", "These states are calculated without spin–orbit coupling, which would split Sb 5p."], "structure": {"cell": {"a": 11.018}, "sites": [["Ni", "4a", 0, 0, 0], ["Ni", "32f", 0.3825, 0.3825, 0.3825], ["Ni", "48h", 0, 0.1739, 0.1739], ["Sb", "8c", 0.25, 0.25, 0.25], ["P", "24e", 0.2623, 0, 0]], "relaxed_in": "r²SCAN", "starting_structure": "a calculated one from the Alexandria database"}, "values": {"filled_shells": {"Ni 3d": {"electrons_per_atom": 8.9, "centre_eV": -2.27, "lower_mark_eV": -4.4, "upper_mark_eV": -0.8}, "Sb 5s": {"electrons_per_atom": 1.7, "centre_eV": -10.67, "lower_mark_eV": -11.3, "upper_mark_eV": -4.1}, "Sb 5p": {"electrons_per_atom": 3.5, "centre_eV": -4.97, "lower_mark_eV": -7.4, "upper_mark_eV": -2.1}, "P 3p": {"electrons_per_atom": 3.8, "centre_eV": -6.23, "lower_mark_eV": -7.9, "upper_mark_eV": -3.0}}, "states_at_the_fermi_level_per_eV_per_atom": 0.52, "mean_states_per_eV_per_atom_in_ranges_from_the_fermi_level": {"−1.5 to 0 eV": 1.29, "−0.3 to 0 eV": 0.3, "0 to 0.3 eV": 0.5, "0 to 1.5 eV": 0.4}, "shares_at_the_fermi_level_percent": {"Ni 3d": 74, "P 3p": 10, "Sb 5p": 8, "Sb 5s": 1, "the rest": 7}, "states_at_the_fermi_level_per_eV_per_atom_of_its_element": {"Ni 3d": 0.53, "Sb 5s": 0.043, "Sb 5p": 0.61, "P 3p": 0.24}}, "ground_state": {"method": "r²SCAN", "program": "our DFT code", "energy_above_hull_meV_per_atom": 20, "magnetic_order": "none"}, "notes_on_the_results": {"notes": ["Within 1.5 eV of the Fermi level the density of states, per eV and atom and averaged over about 0.1 eV, is highest (2.07) at −1.10 eV. Within 1.5 eV of the Fermi level it is lowest (0.21) at +1.40 eV."]}, "run_times": {"this_property": ["Our DFT code, r²SCAN single point with density of states (29 atoms, 6×6×6 k-mesh, 11×11×11 k-mesh for the density of states): 74 s on 16 vCPUs (Intel Xeon)."]}}